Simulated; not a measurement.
{"formula": "PmSmTb2N4", "space_group": "P2/m", "property": "effective masses", "method": {"name": "r²SCAN without spin–orbit coupling or phonons, as the bare bands' conductivity masses, averaged over each edge's carriers at 300 K", "program": "Our DFT code and BoltzTraP2 26.3.1"}, "notes": ["A carrier's mass is the harmonic mean over directions.", "The distance to the next band is the least at one k-point, among the states within 0.1 eV of the edge.", "Real 4f levels, which are left out, can lie within the gap, and then take the place of a band edge.", "Coordinates of k are in the reciprocal axes of the conventional cell.", "The remaining notes are on the crystal's structure and ground state.", "Pm, Sm and Tb are calculated as trivalent, with their 4f electrons held in the core, so those moments and levels are left out. Their PAW files are pslibrary's, regenerated with an added f projector that was set by agreement with VASP.", "Sm's empty 4f level may really lie below the conduction band, and narrow the gap."], "caution": "Some of these results are doubtful; see the notes after them.", "structure": {"cell": {"a": 6.127, "b": 3.537, "c": 6.129, "beta": 109.46}, "sites": [["Pm", "1a", 0, 0, 0], ["Sm", "1e", 0.5, 0.5, 0], ["Tb", "1f", 0, 0.5, 0.5], ["Tb", "1g", 0.5, 0, 0.5], ["N", "2m", 0.2489, 0, 0.7438], ["N", "2n", 0.2533, 0.5, 0.2569]], "relaxed_in": "r²SCAN", "starting_structure": "a calculated one from the Alexandria database"}, "values": {"electron_mass_mₑ": 0.16, "electron_density_of_states_mass_mₑ": 0.44, "effective_density_of_conduction_states_at_300_K_per_cm3": 7.4e+18, "conduction_bottom_at": "zone-boundary point k = (0.5, 0.5, −0.5)", "distance_to_the_next_conduction_band_eV": 0.0, "hole_mass_mₑ": 0.49, "hole_masses_by_direction_mₑ": {"along b": 0.48, "at 17° from the normal to the bc plane": 0.49, "at 17° from c": 0.5}, "hole_density_of_states_mass_mₑ": 1.1, "effective_density_of_valence_states_at_300_K_per_cm3": 2.8e+19, "valence_top_at": "Γ", "distance_to_the_next_valence_band_eV": 0.0}, "ground_state": {"method": "r²SCAN", "program": "our DFT code", "energy_above_hull_meV_per_atom": 9, "magnetic_order_without_4f_moments": "none"}, "notes_on_the_results": {"notes": ["The conduction band comes within 0.02 eV of its bottom at Γ too.", "Two bands meet at the conduction bottom, to within 5 meV.", "The gap of these bands, 0.22 eV, is well under HSE06's, 0.69, so a light band's mass is probably too light.", "The remaining notes are on the crystal's structure and ground state.", "In r²SCAN, a gap as narrow as this crystal's is often half the real one, or less."], "on_the_method": {"known_error": "These bands' gap is far from HSE06's, which our tests don't cover, and a light band's mass can then be off by a factor of two or more."}}, "run_times": {"this_property": ["Our DFT code, r²SCAN single point with band energies (8 atoms, 168 k-points, bands at 113 k-points): 20 s on 4 vCPUs (Intel Xeon).", "Our DFT code, r²SCAN single point with band energies, 4 runs (8 atoms, 168 k-points): from 8 s (bands at 265 k-points) to 33 s (bands at 320 k-points) on 16 vCPUs (Intel Xeon), summing to 59 s.", "BoltzTraP2, band interpolation and Boltzmann transport (8 atoms, 7 bands, 640 irreducible k-points): 12 s on 4 vCPUs (AMD EPYC).", "Together these used 18 vCPU-minutes."]}}